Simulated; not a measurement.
{"formula": "Y2RhIr4B4", "space_group": "Fmmm", "property": "Mössbauer parameters", "of": {"nucleus": "193Ir"}, "method": {"name": "r²SCAN", "program": "dft", "known_error": "These runs use's own PAW data, which differ from the ground state's."}, "notes": ["Spin–orbit coupling is left out, which can move the gradients at and beside Ir. In our tests it moved some heavy elements' by next to nothing, and Bi's in Bi₂Se₃ by over half.", "Where the asymmetry is near 1, the signs and Vzz's axis say little."], "structure": {"cell": {"a": 5.483, "b": 9.688, "c": 11.351}, "sites": [["Y", "8i", 0, 0, 0.3595], ["Rh", "4a", 0, 0, 0], ["Ir", "8e", 0.25, 0.25, 0], ["Ir", "8f", 0.25, 0.25, 0.25], ["B", "16m", 0, 0.1563, 0.1327]], "relaxed_in": "r²SCAN", "starting_structure": "a calculated one from the Open Quantum Materials Database"}, "values": {"sites": {"Ir1": {"isomer_shift_mm_per_s": -0.37, "quadrupole_splitting_mm_per_s": -1.94, "Vzz_1e21_V_per_m2": -11.3, "asymmetry": 0.86, "Vzz_axis": "at 49° to its shortest bond (to B)"}, "Ir2": {"isomer_shift_mm_per_s": 0.84, "quadrupole_splitting_mm_per_s": 2.19, "Vzz_1e21_V_per_m2": 13.0, "asymmetry": 0.75, "Vzz_axis": "along b"}}, "mean_isomer_shift_mm_per_s": 0.24}, "ground_state": {"method": "r²SCAN", "program": "dft", "energy_above_hull_meV_per_atom": 20, "magnetic_order": "none"}, "notes_on_the_results": {"notes": ["The parameters are for atoms at rest. Velocities are for the γ ray of 73 keV. The splitting has the sign of eQVzz, for the ground level's tabulated quadrupole moment Q of +751 mb (Stone, IAEA, INDC(NDS)-0833, 2021). A site's number counts its element's sites in the structure's order.", "By Löwdin's projections in the DFT code, Ir1's d orbitals hold 7.87 electrons, and dxy + dx²−y² − (dxz + dyz)/2 − dz² is +0.11, with z along the axis of Vzz; Ir2's d orbitals hold 7.83 electrons, and dxy + dx²−y² − (dxz + dyz)/2 − dz² is −0.31, with z along the axis of Vzz. These counts move charge from anions to cations, so they compare only between sites with like neighbours, and to about 0.03 electron. A positive imbalance makes Vzz more positive, but uneven p orbitals, which aren't counted, often outweigh it.", "The isomer shift is against Ir metal, from the density at the nucleus by a straight line that is fitted to the measured shifts of 7 sites. So few sites make the known error itself unsure, and five of them are complex ions, which we calculated in salts of our own choice."]}, "run_times": {"this_property": ["r²SCAN single point with electric field gradients (11 atoms, 1,372 k-points): 70 s on 4 vCPUs (Intel Xeon).", "r²SCAN single point with electric field gradients on a coarser k-mesh as a check (11 atoms, 9×9×9 k-mesh): 20 s on 4 vCPUs (Intel Xeon).", "r²SCAN single point (11 atoms, 9×9×9 k-mesh): 12 s on 16 vCPUs (AMD EPYC).", "Together these used 9.2 vCPU-minutes."]}}